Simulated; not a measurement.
{"formula": "Ga10Si2O19", "space_group": "Cmc2_1", "property": "electric field gradients and quadrupole couplings", "method": {"name": "r²SCAN", "program": "dft", "known_error": "In our tests on 74 crystals, 83 quadrupole couplings of various elements lay typically 10% from the measured ones, and within 25% four times in five, though small ones can be far off."}, "notes": ["The gradients are for atoms at rest. Vzz is the tensor's principal value of largest size. A coupling is the size of eQVzz/h, for the isotope's tabulated quadrupole moment Q (Stone, IAEA, INDC(NDS)-0833, 2021). A site's number counts its element's sites in the structure's order.", "The remaining notes are on the crystal's structure and ground state.", "The gap in r²SCAN is typically 20 to 30% too narrow, by our tests."], "caution": "Some of these results are doubtful; see the notes after them.", "structure": {"cell": {"a": 6.118, "b": 30.691, "c": 7.795}, "sites": [["Ga", "4a", 0, 0.0251, 0], ["Ga", "4a", 0, 0.1015, 0.3382], ["Ga", "4a", 0, 0.2832, 1.0123], ["Ga", "4a", 0, 0.3597, 0.3917], ["Ga", "4a", 0, 0.3958, 0.8409], ["Ga", "4a", 0, 0.4666, 0.5241], ["Ga", "8b", 0.2421, 0.4412, 0.1708], ["Ga", "8b", 0.2444, 0.1916, 0.1933], ["Si", "4a", 0, 0.1216, 0.956], ["Si", "4a", 0, 0.259, 0.3736], ["O", "4a", 0, 0.0253, 0.6146], ["O", "4a", 0, 0.0826, 0.1065], ["O", "4a", 0, 0.1004, 0.7677], ["O", "4a", 0, 0.1592, 0.289], ["O", "4a", 0, 0.2307, 0.1403], ["O", "4a", 0, 0.2842, 0.5687], ["O", "4a", 0, 0.3047, 0.2489], ["O", "4a", 0, 0.3333, 0.8348], ["O", "4a", 0, 0.4016, 0.2323], ["O", "4a", 0, 0.4109, 0.6154], ["O", "4a", 0, 0.4785, 0.1095], ["O", "8b", 0.2193, 0.1525, 0.9863], ["O", "8b", 0.238, 0.2321, 0.3922], ["O", "8b", 0.2449, 0.4683, 0.3911], ["O", "8b", 0.2492, 0.0864, 0.4452]], "relaxed_in": "r²SCAN", "starting_structure": "a calculated one from the Materials Project"}, "values": {"sites": {"Ga1": {"Vzz_1e21_V_per_m2": 12.9, "asymmetry": 0.25, "Vzz_axis": "at 69° to its shortest bond (to O)", "isotope": "69Ga", "quadrupole_coupling_size_MHz": 53.5, "highest_NQR_line_MHz": 27.0}, "Ga2": {"Vzz_1e21_V_per_m2": 7.03, "asymmetry": 0.26, "Vzz_axis": "at 78° to its shortest bond (to O)", "isotope": "69Ga", "quadrupole_coupling_size_MHz": 29.1, "highest_NQR_line_MHz": 14.7}, "Ga3": {"Vzz_1e21_V_per_m2": -3.59, "asymmetry": 0.33, "Vzz_axis": "towards a neighbouring O", "isotope": "69Ga", "quadrupole_coupling_size_MHz": 14.8, "highest_NQR_line_MHz": 7.55}, "Ga4": {"Vzz_1e21_V_per_m2": 7.41, "asymmetry": 0.68, "Vzz_axis": "at 87° to its shortest bond (to O)", "isotope": "69Ga", "quadrupole_coupling_size_MHz": 30.7, "highest_NQR_line_MHz": 16.5}, "Ga5": {"Vzz_1e21_V_per_m2": 6.54, "asymmetry": 0.08, "Vzz_axis": "towards a neighbouring O", "isotope": "69Ga", "quadrupole_coupling_size_MHz": 27.0, "highest_NQR_line_MHz": 13.5}, "Ga6": {"Vzz_1e21_V_per_m2": 6.88, "asymmetry": 0.73, "Vzz_axis": "along c", "isotope": "69Ga", "quadrupole_coupling_size_MHz": 28.4, "highest_NQR_line_MHz": 15.4}, "Ga7": {"Vzz_1e21_V_per_m2": 4.7, "asymmetry": 0.16, "Vzz_axis": "at 90° to its shortest bond (to O)", "isotope": "69Ga", "quadrupole_coupling_size_MHz": 19.4, "highest_NQR_line_MHz": 9.75}, "Ga8": {"Vzz_1e21_V_per_m2": -3.67, "asymmetry": 0.59, "Vzz_axis": "at 20° to its shortest bond (to O)", "isotope": "69Ga", "quadrupole_coupling_size_MHz": 15.2, "highest_NQR_line_MHz": 8.01}, "Si1": {"Vzz_1e21_V_per_m2": -2.09, "asymmetry": 0.3}, "Si2": {"Vzz_1e21_V_per_m2": 1.47, "asymmetry": 0.22}, "O1": {"Vzz_1e21_V_per_m2": -8.7, "asymmetry": 0.54, "isotope": "17O", "quadrupole_coupling_size_MHz": 5.38, "highest_NQR_line_MHz": 1.54}, "O2": {"Vzz_1e21_V_per_m2": -9.5, "asymmetry": 0.31, "isotope": "17O", "quadrupole_coupling_size_MHz": 5.88, "highest_NQR_line_MHz": 1.73}, "O3": {"Vzz_1e21_V_per_m2": -5.79, "asymmetry": 0.89, "isotope": "17O", "quadrupole_coupling_size_MHz": 3.59, "highest_NQR_line_MHz": 0.966}, "O4": {"Vzz_1e21_V_per_m2": -8.8, "asymmetry": 0.04, "isotope": "17O", "quadrupole_coupling_size_MHz": 5.45, "highest_NQR_line_MHz": 1.63}, "O5": {"Vzz_1e21_V_per_m2": -1.62, "asymmetry": 0.85, "isotope": "17O", "quadrupole_coupling_size_MHz": 1.01, "highest_NQR_line_MHz": 0.272}, "O6": {"Vzz_1e21_V_per_m2": -7.79, "asymmetry": 0.37, "isotope": "17O", "quadrupole_coupling_size_MHz": 4.82, "highest_NQR_line_MHz": 1.41}, "O7": {"Vzz_1e21_V_per_m2": -8.14, "asymmetry": 0.44, "isotope": "17O", "quadrupole_coupling_size_MHz": 5.04, "highest_NQR_line_MHz": 1.46}, "O8": {"Vzz_1e21_V_per_m2": 3.06, "asymmetry": 0.11, "isotope": "17O", "quadrupole_coupling_size_MHz": 1.9, "highest_NQR_line_MHz": 0.567}, "O9": {"Vzz_1e21_V_per_m2": -8.52, "asymmetry": 0.64, "isotope": "17O", "quadrupole_coupling_size_MHz": 5.27, "highest_NQR_line_MHz": 1.48}, "O10": {"Vzz_1e21_V_per_m2": -10.1, "asymmetry": 0.49, "isotope": "17O", "quadrupole_coupling_size_MHz": 6.27, "highest_NQR_line_MHz": 1.8}, "O11": {"Vzz_1e21_V_per_m2": -9.77, "asymmetry": 0.53, "isotope": "17O", "quadrupole_coupling_size_MHz": 6.05, "highest_NQR_line_MHz": 1.73}, "O12": {"Vzz_1e21_V_per_m2": -8.94, "asymmetry": 0.46, "isotope": "17O", "quadrupole_coupling_size_MHz": 5.54, "highest_NQR_line_MHz": 1.6}, "O13": {"Vzz_1e21_V_per_m2": 8.41, "asymmetry": 0.62, "isotope": "17O", "quadrupole_coupling_size_MHz": 5.21, "highest_NQR_line_MHz": 1.47}, "O14": {"Vzz_1e21_V_per_m2": -9.01, "asymmetry": 0.2, "isotope": "17O", "quadrupole_coupling_size_MHz": 5.57, "highest_NQR_line_MHz": 1.66}, "O15": {"Vzz_1e21_V_per_m2": -9.62, "asymmetry": 0.21, "isotope": "17O", "quadrupole_coupling_size_MHz": 5.95, "highest_NQR_line_MHz": 1.77}}}, "ground_state": {"method": "r²SCAN", "program": "dft", "energy_above_hull_meV_per_atom": 84, "magnetic_order": "none"}, "notes_on_the_results": {"notes": ["By Löwdin's projections, Ga1's p orbital along the axis of Vzz holds 0.37 electrons, and the two across it 0.42 each on average; Ga2's p orbital along the axis of Vzz holds 0.39 electrons, and the two across it 0.41 each on average; Ga4's p orbital along the axis of Vzz holds 0.40 electrons, and the two across it 0.39 each on average. These counts move charge from anions to cations, so they compare only between sites with like neighbours, and to about 0.03 electron. In our tests an imbalance of under 0.2 electron followed the gradient poorly.", "Where the asymmetry is near 1, Vzz's sign and axis say little."]}, "run_times": {"this_property": ["r²SCAN single point with electric field gradients (62 atoms, 60 k-points): 53 s on 16 vCPUs (AMD EPYC).", "r²SCAN single point (62 atoms, 60 k-points): 80 s on 16 vCPUs (AMD EPYC).", "Together these used 35 vCPU-minutes."]}}